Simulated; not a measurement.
{"subject": "Diffusion of one Mg adatom at an A step (with a square microfacet) of Hf(0001)", "series": ["Adatoms at an A step (with a square microfacet) of Hf(0001), in which the adatom changes", "Mg adatoms at an A step (with a square microfacet) of metals' close-packed faces, in which the substrate's metal changes"], "substrate": "The cell has Hf₁₀₈ and one adatom, in 9.48 × 22.45 Å at 90°, and is 25.9 Å high. It was cut from the hcp crystal (a = 3.160 Å in PBEsol, and r²SCAN+rVV10's c/a of 1.577), with close-packed rows along x, and its lowest 54 atoms are held. The slab is the vicinal (1 0 -1 8) face, whose straight steps have no kinks and lie only four or five rows apart. The clean slab was relaxed in each semilocal method, also from one random shake, which found nothing lower by over 0.02 eV. No other reconstruction was tried, whatever the real face does.", "method": {"PBEsol": "Plane-wave PAW in the DFT code, with a cutoff of 420 eV (the middle of a smooth one), 4 × 2 k-points shifted off Γ, Gaussian smearing of 0.15 eV extrapolated to zero, and a dipole correction. Sites and saddles were run without spin, unless a test of each found a lower magnetic state. Each site and saddle is converged to 0.03 eV/Å on DFT's own forces, and each saddle's DFT curvature along its path is negative or nearly zero, unless a doubt says otherwise. Forces had an SCF tolerance of 1e-6 eV an atom, which is looser than the default. Each energy had the default, and the program's search for lower electronic states. In a magnetic slab that search keeps the order of the slab's moments.", "r²SCAN+rVV10": "Converged in the same way at its own lattice constant (+0.8%), with a cutoff of 450 eV. PBEsol's points didn't give its barriers, so it had a search of its own, from those paths.", "RPBE": "Converged in the same way at its own lattice constant (+2.3%), with a cutoff of 420 eV. Its points began at PBEsol's, and it had no search of its own for other sites or paths.", "search": "The learned potential PET-MAD-S v1.6.0 and then PET-OMAD-S v1.0.0, corrected to this case's 48 PBEsol points, proposed the structures. From 21 unlike places it found 4 sites and traced 4 paths between sites, and 2 exchanges with one surface atom, of which DFT followed the lowest if it came within about 0.6 eV of the hops. Every energy here is DFT's, but which sites a saddle joins, and the stability of each point in other directions, rest on that corrected potential.", "left_out": "The energies have no zero-point or thermal part, and no spin–orbit coupling. The cell is neutral, and the surface has no defects but those named."}, "known_errors": ["Against 5 measured barriers along steps, r²SCAN+rVV10's median error is 35% (0.27 eV), and against 10 measured Ehrlich–Schwoebel barriers it is 0.15 eV (120% of their mean size), with 0.68 eV the worst. PBEsol's are 39% and 136%, and RPBE's 30% and 98%. Always guessing the median measured value would err by 18% and 0.05 eV (44%), so both miss our marks. It was noticed afterwards that one measured descent probably counts from a trap at the step's brink. Counted so, r²SCAN+rVV10's median error falls to 0.10 eV (85%), which still misses. Real steps have kinks, at which descent can be easier. On flat faces, mostly of metals, r²SCAN+rVV10's barriers have a median error of 26% against 87 measurements, which misses our mark of 20%.", "Against 26 measured adsorption energies of metal atoms, nearly all on metals, r²SCAN+rVV10's median error is 26% (0.53 eV; always guessing the measured median gives 15%), and it binds too strongly in 21. That misses our mark of 10%.", "A harder search from other starts, begun on another potential, was made for 7 random cases of this sort (1 slower one had not ended, and may do worse). It changed none of 27 barriers by over 0.03 eV, and 1 more had a value in only one of the searches. Rearranged structures are only met by chance, and it met one over 0.1 eV below the usual search's lowest in none of those cases.", "In 4 random cases at steps, one more layer with a finer k-mesh and more vacuum changed barriers by a mean of 0.02 eV (4% of their mean size) and at most 0.05 eV, and adsorption energies by a mean of 0.01 eV (1% or less of their mean size) and at most 0.01 eV. It changed one case's Ehrlich–Schwoebel barriers by more, from +0.09 to -0.06 eV by a hop, and from -0.07 to -0.16 by exchange. Wider terraces weren't tried. "], "meanings": "An adsorption energy is from the clean slab and the free atom, and is negative where the atom binds. The terrace's hop runs along the step, between the first and second rows behind the edge's own. A barrier for descending counts from the lowest site at the brink, or from the terrace's if the brink has none. An Ehrlich–Schwoebel barrier is the descent's saddle less that of the terrace's hop. In an exchange the adatom takes the place of an atom of the edge, and pushes it out to the step's foot. Exchange on the terrace and along the foot isn't covered, though on some (100) faces it is the terrace's easier move.", "doubts": ["Some of these results are doubtful; see the notes after them."], "energies_eV": {"barrier for hopping on the terrace": {"PBEsol": 0.08, "r²SCAN+rVV10": 0.16, "RPBE": 0.086}, "barrier for hopping along the step's foot": {"PBEsol": 0.244, "r²SCAN+rVV10": 0.265, "RPBE": 0.252}, "barrier for descending by a hop": {"PBEsol": 0.623, "r²SCAN+rVV10": 0.702, "RPBE": 0.582}, "Ehrlich–Schwoebel barrier, by a hop": {"PBEsol": 0.712, "r²SCAN+rVV10": 0.678, "RPBE": 0.633}, "barrier for descending by exchange": {"PBEsol": 1.072, "r²SCAN+rVV10": 1.262, "RPBE": 1.082}, "Ehrlich–Schwoebel barrier, by exchange": {"PBEsol": 1.16, "r²SCAN+rVV10": 1.238, "RPBE": 1.134}, "energy at the step's foot, from the terrace": {"PBEsol": -0.376, "r²SCAN+rVV10": -0.391, "RPBE": -0.326}, "adsorption energy at the step's foot": {"PBEsol": -2.372, "r²SCAN+rVV10": -2.548, "RPBE": -1.91}}, "agreement_between_methods": ["The barrier for hopping along the step's foot spans 0.021 eV among these 3 methods, or 8% of their mean size.", "The adsorption energy at the step's foot spans 0.638 eV among these 3 methods, or 28% of their mean size.", "Of descent by a hop and descent by exchange, descent by a hop is lower in PBEsol, r²SCAN+rVV10 and RPBE.", "They agree on the sign of each energy that more than one of them gives."], "rates_per_second": {"about": "At 25, 100, 250 and 400 °C, for crossing one copy of that saddle from the site that its barrier counts from, by transition-state theory with no tunnelling or recrossing. Every method takes PBEsol's prefactors, which treat the adatom alone, on a held slab, as a quantum harmonic oscillator. The prefactors haven't been checked against measurements, and an error of 0.1 eV in a barrier changes a rate 49-fold at 25 °C and 5.6-fold at 400 °C.", "hopping on the terrace": {"prefactor": "2.7e12, 2.7e12, 2.7e12, 2.7e12 (from vibrations of 2.7, 2.7 and 6.5 THz at the site, and 2.6 and 6.5 THz across the saddle)", "note": "The barrier is under 3 kT from 100 °C in PBEsol and RPBE, and from 400 °C in r²SCAN+rVV10. The motion is then no longer by separate hops, and the rate is only a scale.", "PBEsol": "1.2e11, 2.3e11, 4.6e11, 6.9e11", "r²SCAN+rVV10": "5.4e9, 1.9e10, 7.8e10, 1.7e11", "RPBE": "9.6e10, 1.9e11, 4.0e11, 6.2e11", "fastest_over_slowest": "23, 12, 5.9, 4"}, "hopping along the step's foot": {"prefactor": "3.9e12, 3.9e12, 3.9e12, 3.9e12 (from vibrations of 3.2, 4.2 and 6.1 THz at the site, and 3.3 and 6.5 THz across the saddle)", "PBEsol": "2.9e8, 2.0e9, 1.7e10, 5.8e10", "r²SCAN+rVV10": "1.3e8, 1.0e9, 1.1e10, 4.0e10", "RPBE": "2.2e8, 1.5e9, 1.4e10, 5.0e10", "fastest_over_slowest": "2.3, 1.9, 1.6, 1.4"}, "descending by a hop": {"prefactor": "1.5e12, 1.5e12, 1.5e12, 1.5e12 (from vibrations of 1.1, 2.7 and 6.6 THz at the site, and 2.6 and 5.2 THz across the saddle)", "PBEsol": "4.5e1, 5.9e3, 1.5e6, 3.3e7", "r²SCAN+rVV10": "2.1e0, 5.0e2, 2.6e5, 8.4e6", "RPBE": "2.2e2, 2.1e4, 3.7e6, 6.6e7", "fastest_over_slowest": "1.1e2, 42, 14, 7.9"}, "descending by exchange": {"prefactor": "2.7e12, 2.7e12, 2.7e12, 2.7e12 (assumed to be that for hopping on the terrace, so these rates may be tenfold off or more)", "PBEsol": "2.1e-6, 9.1e-3, 1.3e2, 2.6e4", "r²SCAN+rVV10": "1.3e-9, 2.5e-5, 1.9e0, 9.7e2", "RPBE": "1.4e-6, 6.7e-3, 1.0e2, 2.2e4", "fastest_over_slowest": "1.6e3, 3.7e2, 68, 26"}}, "sites_and_saddles_in_PBEsol": {"terrace site": {"nearest_neighbours_A": "1 Hf at 3.01, 2 Hf at 3.03", "distance_beyond_the_edge's_row_A": -3.51, "height_over_the_edge's_row_A": 2.41, "most_displaced_atom_of_the_slab": "Hf, by 0.07 Å", "adatom's_Hirshfeld_moment_muB": 0.0, "change_in_the_work_function_eV": -0.21, "atoms_around_the_adatom_A": "Mg 0.00 0.00 0.00; Hf 0.00 -1.29 -2.72; Hf 1.59 1.44 -2.14; Hf -1.59 1.45 -2.13; Hf 0.00 3.90 -1.52; Hf 3.15 -1.30 -2.62; Hf -3.15 -1.30 -2.62"}, "saddle on the terrace": {"energy_over_the_terrace_site_eV": 0.08, "nearest_neighbours_A": "1 Hf at 2.91, 1 Hf at 3.04, 1 Hf at 3.30", "distance_beyond_the_edge's_row_A": -4.27, "height_over_the_edge's_row_A": 2.46, "most_displaced_atom_of_the_slab": "Hf, by 0.10 Å", "adatom's_Hirshfeld_moment_muB": 0.0, "change_in_the_work_function_eV": -0.22, "adatom's_rough_share_of_the_motion_along_the_path": 0.97, "atoms_around_the_adatom_A": "Mg 0.00 0.00 0.00; Hf -1.07 -0.52 -2.66; Hf 0.52 2.21 -2.02; Hf 2.06 -0.53 -2.52; Hf -2.60 2.17 -1.93; Hf 0.52 -3.20 -3.06"}, "site at the brink": {"energy_over_the_terrace_site_eV": 0.168, "nearest_neighbours_A": "1 Hf at 2.85, 1 Hf at 3.10, 1 Hf at 3.26", "distance_beyond_the_edge's_row_A": -1.36, "height_over_the_edge's_row_A": 2.47, "most_displaced_atom_of_the_slab": "Hf, by 0.14 Å", "adatom's_Hirshfeld_moment_muB": 0.0, "change_in_the_work_function_eV": -0.18, "atoms_around_the_adatom_A": "Mg 0.00 0.00 0.00; Hf -0.21 -0.66 -2.77; Hf 1.35 1.83 -2.11; Hf -1.74 1.81 -2.07; Hf 2.94 -0.66 -2.56; Hf -3.36 -0.66 -2.57"}, "saddle of the descent by a hop": {"energy_over_the_terrace_site_eV": 0.792, "nearest_neighbours_A": "2 Hf at 3.07", "distance_beyond_the_edge's_row_A": 1.41, "height_over_the_edge's_row_A": 2.21, "most_displaced_atom_of_the_slab": "Hf, by 0.03 Å", "adatom's_Hirshfeld_moment_muB": 0.0, "change_in_the_work_function_eV": -0.21, "adatom's_rough_share_of_the_motion_along_the_path": 0.98, "atoms_around_the_adatom_A": "Mg 0.00 0.00 0.00; Hf -1.57 -0.89 -2.49; Hf 1.58 -0.88 -2.49; Hf 0.01 -3.39 -2.97; Hf -1.58 1.56 -4.33; Hf 1.58 1.56 -4.33"}, "saddle of the descent by exchange": {"energy_over_the_terrace_site_eV": 1.24, "nearest_neighbours_A": "1 Hf at 2.96, 1 Hf at 3.00, 1 Hf at 3.04, 1 Hf at 3.34, 1 Hf at 3.52", "distance_beyond_the_edge's_row_A": -0.43, "height_over_the_edge's_row_A": 1.23, "most_displaced_atom_of_the_slab": "Hf, by 2.21 Å, with its neighbours 1 Hf at 2.69, 1 Hf at 2.90, 1 Hf at 2.91 Å", "adatom's_Hirshfeld_moment_muB": 0.0, "change_in_the_work_function_eV": -0.05, "adatom's_rough_share_of_the_motion_along_the_path": 0.33, "atoms_around_the_adatom_A": "Mg 0.00 0.00 0.00; Hf 1.08 2.60 -0.91; Hf 1.59 -1.90 -1.70; Hf -1.64 -1.91 -1.69; Hf -3.11 0.63 -1.03; Hf 3.29 0.72 -1.01; Hf 1.53 0.56 -3.39; Hf -1.53 0.49 -3.45"}, "site at the step's foot": {"energy_over_the_terrace_site_eV": -0.376, "nearest_neighbours_A": "2 Hf at 3.05, 1 Hf at 3.11, 2 Hf at 3.30", "distance_beyond_the_edge's_row_A": 2.94, "height_over_the_edge's_row_A": 0.09, "most_displaced_atom_of_the_slab": "Hf, by 0.07 Å", "adatom's_Hirshfeld_moment_muB": 0.0, "change_in_the_work_function_eV": -0.07, "atoms_around_the_adatom_A": "Mg 0.00 0.00 0.00; Hf 1.57 -0.41 -2.58; Hf -1.57 -0.41 -2.58; Hf 0.00 2.32 -2.08; Hf -1.55 -2.82 -0.73; Hf 1.55 -2.82 -0.73"}, "saddle along the step's foot": {"energy_over_the_terrace_site_eV": -0.132, "nearest_neighbours_A": "1 Hf at 2.87, 2 Hf at 3.24, 1 Hf at 3.35", "distance_beyond_the_edge's_row_A": 3.38, "height_over_the_edge's_row_A": 0.09, "most_displaced_atom_of_the_slab": "Hf, by 0.05 Å", "adatom's_Hirshfeld_moment_muB": 0.0, "change_in_the_work_function_eV": -0.11, "adatom's_rough_share_of_the_motion_along_the_path": 0.95, "atoms_around_the_adatom_A": "Mg 0.00 0.00 0.00; Hf 0.00 -0.85 -2.74; Hf 1.55 1.87 -2.14; Hf -1.56 1.87 -2.14; Hf 0.00 -3.23 -0.88; Hf 3.13 -0.84 -2.66; Hf -3.14 -0.84 -2.66"}}, "clean_surface": {"work_function_eV": {"PBEsol": 4.02, "r²SCAN+rVV10": 4.0, "RPBE": 3.8}, "largest_Hirshfeld_moment_of_an_atom_muB": {"PBEsol": 0.0, "r²SCAN+rVV10": 0.83, "RPBE": 0.3}}, "free_atom": {"moment_muB": {"PBEsol": 0.0, "r²SCAN+rVV10": 0.0, "RPBE": 0.0}}, "notes_on_the_results": {"doubts": ["For the saddle on the terrace and clean slab, the program warned in r²SCAN+rVV10 that a lower magnetic order may exist.", "For the saddle on the terrace, the program warned in r²SCAN+rVV10 that it couldn't confirm the electronic state as the lowest.", "The clean slab is magnetic in r²SCAN+rVV10 (up to 0.83 μB on an atom) and RPBE (up to 0.30 μB on an atom), but not in PBEsol. That magnetism may be an error of the functional, which its values then carry."]}, "run_times": ["r²SCAN+rVV10 relaxation of a bulk metal in the DFT code (2 atoms): 16 s on 8 vCPUs (AMD EPYC).", "r²SCAN+rVV10 relaxation of a clean slab (108 atoms): 585 s on one H100.", "PBEsol relaxation of a bulk metal in the DFT code (2 atoms): 10 s on 8 vCPUs (AMD EPYC).", "PBEsol relaxation of a clean slab, 2 runs (108 atoms): 28 to 57 s each on one H100.", "search for sites and paths on the learned potential PET-MAD-S v1.6.0 (109 atoms): 428 s on 8 vCPUs (AMD EPYC).", "PBEsol single points that steer the search in the DFT code, 5 runs (109 atoms): 15 to 41 s each on one H100.", "search for sites and paths on the learned potential PET-OMAD-S v1.0.0, corrected to the DFT points so far, 9 runs (109 atoms): 177 to 359 s each on 8 vCPUs (AMD EPYC, Intel Xeon).", "PBEsol points that settle a minimum, and its search for lower states, in the DFT code, 4 runs (109 atoms): 68 to 94 s each on one H100.", "PBEsol points that settle a saddle, and its search for lower states, in the DFT code, 5 runs (109 atoms): 80 to 119 s each on one H100.", "PBEsol single point of a clean slab, with the search for lower states, in the DFT code (108 atoms): 55 s on one H100.", "PBEsol states of a free atom in the DFT code (1 atoms): 6 s on 8 vCPUs (AMD EPYC).", "PBEsol single points for the adatom's vibrations in the DFT code, 6 runs (109 atoms): 46 to 52 s each on one H100.", "r²SCAN+rVV10 single point of a clean slab, with the search for lower states, in the DFT code (108 atoms): 135 s on one H100.", "r²SCAN+rVV10 states of a free atom in the DFT code (1 atoms): 36 s on 8 vCPUs (AMD EPYC).", "r²SCAN+rVV10 points that settle a minimum, and its search for lower states, in the DFT code, 4 runs (109 atoms): 161 to 352 s each on one H100.", "r²SCAN+rVV10 points that settle a saddle, and its search for lower states, in the DFT code, 4 runs (109 atoms): 217 to 503 s each on one H100.", "r²SCAN+rVV10 single points that steer the search in the DFT code, 3 runs (109 atoms): 66 to 123 s each on one H100.", "RPBE relaxation of a bulk metal in the DFT code (2 atoms): 22 s on 8 vCPUs (AMD EPYC).", "RPBE relaxation of a clean slab, 2 runs (108 atoms): 113 to 248 s each on one H100.", "RPBE single point of a clean slab, with the search for lower states, in the DFT code (108 atoms): 318 s on one H100.", "RPBE states of a free atom in the DFT code (1 atoms): 7 s on 8 vCPUs (AMD EPYC).", "RPBE points that settle a minimum, and its search for lower states, in the DFT code, 3 runs (109 atoms): 164 to 390 s each on one H100.", "RPBE points that settle a saddle, and its search for lower states, in the DFT code, 4 runs (109 atoms): 174 to 338 s each on one H100."]}